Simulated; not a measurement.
{"formula": "Ba2InTiSe5", "space_group": "Cmc2_1", "property": "electric field gradients and quadrupole couplings", "method": {"name": "r²SCAN+rVV10", "program": "dft", "known_error": "In our tests on 74 crystals, none a known magnet or with a U, 83 quadrupole couplings lay typically 10% from the measured ones, but small ones can be far off, and in four salts with nearly degenerate d orbitals Fe's Mössbauer splittings were mostly 1.6 to 3 times too large."}, "notes": ["The gradients are for atoms at rest. Vzz is the tensor's principal value of largest size. A coupling is the size of eQVzz/h, for the isotope's tabulated quadrupole moment Q (Stone, IAEA, INDC(NDS)-0833, 2021). A site's number counts its element's sites in the structure's order.", "Spin–orbit coupling is left out, which can move the gradients at and beside In. In our tests it moved some heavy elements' by next to nothing, and Bi's in Bi₂Se₃ by over half.", "The gradients are those of the magnetic state, whose order, uneven filling of the orbitals or slight distortion can give a site a gradient or an asymmetry that the structure's symmetry forbids. Where it makes a site's atoms differ, the largest is given. An NQR line leaves out the hyperfine field of that order, which would split it.", "The remaining notes are on the crystal's structure and ground state.", "Without a U, the gap in r²SCAN+rVV10 of a compound with moments on an open d shell can be several times too narrow.", "r²SCAN+rVV10 can choose the wrong magnetic order, or give one to a crystal that really has none."], "caution": "Some of these results are doubtful; see the notes after them.", "structure": {"cell": {"a": 4.195, "b": 18.437, "c": 13.104}, "sites": [["Ba", "4a", 0, 0.1204, 0], ["Ba", "4a", 0, 0.1379, 0.3834], ["In", "4a", 0, 0.4454, 0.2468], ["Ti", "4a", 0, 0.2149, 0.67], ["Se", "4a", 0, 0.0556, 0.6317], ["Se", "4a", 0, 0.2913, 0.0462], ["Se", "4a", 0, 0.3085, 0.3093], ["Se", "4a", 0, 0.3485, 0.6873], ["Se", "4a", 0, 0.4945, 0.9192]], "relaxed_in": "r²SCAN+rVV10", "starting_structure": "a calculated one from the Alexandria database"}, "values": {"sites": {"Ba1": {"Vzz_1e21_V_per_m2": -7.86, "asymmetry": 0.29, "isotope": "137Ba", "quadrupole_coupling_size_MHz": 44.9, "highest_NQR_line_MHz": 22.8}, "Ba2": {"Vzz_1e21_V_per_m2": 1.93, "asymmetry": 0.22, "isotope": "137Ba", "quadrupole_coupling_size_MHz": 11.0, "highest_NQR_line_MHz": 5.54}, "In": {"Vzz_1e21_V_per_m2": 9.67, "asymmetry": 0.79, "Vzz_axis": "towards a neighbouring Se", "isotope": "115In", "quadrupole_coupling_size_MHz": 181, "highest_NQR_line_MHz": 28.5}, "Ti": {"Vzz_1e21_V_per_m2": 6.3, "asymmetry": 0.08, "isotope": "49Ti", "quadrupole_coupling_size_MHz": 37.6, "highest_NQR_line_MHz": 8.06}, "Se1": {"Vzz_1e21_V_per_m2": 15.5, "asymmetry": 0.94}, "Se2": {"Vzz_1e21_V_per_m2": 7.14, "asymmetry": 0.52}, "Se3": {"Vzz_1e21_V_per_m2": 8.39, "asymmetry": 0.94}, "Se4": {"Vzz_1e21_V_per_m2": -3.27, "asymmetry": 0.06}, "Se5": {"Vzz_1e21_V_per_m2": 26.1, "asymmetry": 0.11}}}, "ground_state": {"method": "r²SCAN+rVV10", "program": "dft", "energy_above_hull_meV_per_atom": 31, "magnetic_order": "antiferromagnetic", "kind_of_order_is_decided_in_this_method": false}, "notes_on_the_results": {"notes": ["By Löwdin's projections, In's p orbital along the axis of Vzz holds 0.51 electrons, and the two across it 0.57 each on average. These counts move charge from anions to cations, so they compare only between sites with like neighbours, and to about 0.03 electron. In our tests an imbalance of under 0.2 electron followed the gradient poorly.", "Where the asymmetry is near 1, Vzz's sign and axis say little.", "The remaining notes are on the crystal's structure and ground state.", "The magnetic order is undecided, since the lowest states are too close to rank with confidence."]}, "run_times": {"this_property": ["r²SCAN+rVV10 single point with electric field gradients (18 atoms, 80 k-points, spin-polarised): 1.8 min on 16 vCPUs (AMD EPYC).", "r²SCAN+rVV10 single point (18 atoms, 80 k-points, spin-polarised): 2.0 min on 16 vCPUs (AMD EPYC).", "Together these used 61 vCPU-minutes."]}}